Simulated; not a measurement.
{"formula": "Zr2PdPt", "space_group": "Pmn2_1", "property": "plasma frequency and Fermi velocity", "method": {"name": "r²SCAN", "program": "The DFT code and BoltzTraP2 26.3.1", "known_error": "In our tests on 28 metals, its plasma frequencies missed the measured ones by 13% in the median and were mostly too high, most of all in the magnets Fe and FeSn, at 1.7 and 2.6 times the measured."}, "notes": ["BoltzTraP2 interpolated the bands from 1485 irreducible k-points. The sums over the Fermi surface are at 300 K, without spin–orbit coupling. The plasma frequency is Drude's, unscreened. All electrons are taken to have one mean free path λ, which isn't calculated. Correlations that make electrons heavier are left out."], "values": {"plasma_frequency_eV": 3.0, "rms_fermi_velocity_1e5_m_per_s": 3.14, "resistivity_times_mean_free_path_1e-16_ohm_m2": 18.5, "lowest_plasma_frequency_eV": 2.7, "highest_plasma_frequency_eV": 3.26, "resistivity_times_mean_free_path_along_best_axis_1e-16_ohm_m2": 15.9, "resistivity_times_mean_free_path_along_worst_axis_1e-16_ohm_m2": 23.5}, "structure": {"cell": {"a": 4.389, "b": 6.398, "c": 5.428}, "sites": [["Zr", "2a", 0, 0.069, 0], ["Zr", "2a", 0, 0.574, 0.2116], ["Pd", "2a", 0, 0.701, 0.6966], ["Pt", "2a", 0, 0.2076, 0.5134]], "relaxed_in": "r²SCAN", "starting_structure": "a guess, made by putting other elements into another crystal's structure, and relaxing or resizing it with learned potentials"}, "ground_state": {"method": "r²SCAN", "program": "dft", "energy_above_hull_meV_per_atom": 8, "magnetic_order": "none"}, "notes_on_the_results": {"notes": ["The plasma frequency is 3.26 eV along c, 3.02 along b and 2.70 along a, with a root mean square of 3.00. On their own k-mesh, these sums have 0.67 states per eV and atom at the Fermi level.", "The resistivity times λ is 15.9 × 10⁻¹⁶ Ω m² along c, 17.6 along b and 23.5 along a, with a harmonic mean of 18.5.", "The remaining notes are on the crystal's structure and ground state.", "The crystal lies 8 meV per atom above another structure of this formula, one from OQMD in space group Amm2."]}, "run_times": {"this_property": ["r²SCAN single point with band energies (8 atoms, 300 k-points, bands at 96 k-points): 40 s on 4 vCPUs (AMD EPYC).", "r²SCAN single point with band energies, 7 runs (8 atoms, 300 k-points): from 13 s (bands at 240 k-points) to 24 s (bands at 320 k-points) on 16 vCPUs (AMD EPYC), summing to 2.3 min.", "BoltzTraP2, band interpolation and Boltzmann transport, 4 runs (8 atoms): from 3 s (5 bands, 96 irreducible k-points) to 11 s (6 bands, 1,485 irreducible k-points) on 4 vCPUs (Intel Xeon), summing to 21 s.", "Together these used 41 vCPU-minutes."]}}